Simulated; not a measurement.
{"material": "amorphous Si₀.₇Sn₀.₃O₂ on GaN", "family": "amorphous insulators on GaN and silicon carbide", "design": {"channel": "GaN", "host": "Si", "guest": "Sn", "share": 0.3, "nitrogen": 0}, "what": "one cell of amorphous Si₀.₇Sn₀.₃O₂", "formula": "Sn11O74Si26", "method": "Quenched from the melt with the learned potential PET-MAD, which also gave the vibrations, and relaxed with its cell in r²SCAN (our DFT code). The gap with vibrations is from one snapshot, so its difference from the gap at rest is noisy. A gap is at Γ. It passes over one filled level for every 20 anions, and up to as many empty ones that are spread over fewer than ten atoms. The optical permittivity is from r²SCAN in VASP.", "check_against_measurements": {"summary": "Barriers for holes were compared with 18 photoemission values from three groups, mostly of simple oxides on GaN. A change of insulator within one group's values was 0.63 eV off, against 1.03 eV for predicting no change, but among the metal oxides alone it was hardly better than predicting no change. Barriers for electrons failed the same check (1.6 eV off, no better than no change), and oxynitrides, the interface's own dipole and the other properties are unchecked.", "properties": {"barrier for holes": {"bar": "missed, with an error in a change of 0.63 eV, where 0.5 was allowed and predicting no change gives 1.03", "least_change_taken_as_resolved": "0.65 eV"}}, "failed": {"barrier for electrons": "an error in a change of 1.63 eV, against a bar of 0.50 and 1.60 for predicting no change"}}, "known_limit": "Against 12 measured cases on GaN and SiC, ten of this method's conduction edges were within about 0.8 eV, as often high as low. MgO's was about 3 eV too low, and that of an oxide of Al and Ti 1.5 eV too high. So a change in the barrier for electrons between insulators was no better than predicting none.", "caveats": ["By our own rule, a cell is partly crystallised if its cations' strongest Bragg peak is over half a perfect crystal's. Glassy ones have 0.15 to 0.4 of it, and some lie between.", "The hybrid's gaps of these glasses can miss those of real films by about 2 eV either way. Silica's is 9.9 eV against a measured 8.9 (Afanas'ev and Stesmans, 2000), and MgO's barriers on GaN are 2.3 eV for holes and 0.1 for electrons, against a measured 1.2 and 2.8 (Supardan and colleagues, 2019)."], "quench_ps": 13.8, "partly_crystallised": false, "density_g_cm3": 2.888, "optical_permittivity_zz": 2.289, "gap_ev": {"r2scan": 3.761, "hse06": 4.963, "dielectric_dependent_pbe0": 7.721, "dielectric_dependent_pbe0_with_vibrations": 7.457}, "cations": {"Si": {"anions_around": 4.0, "median_bond_angstrom": 1.621}, "Sn": {"anions_around": 4.273, "median_bond_angstrom": 1.943}}, "largest_force_left_ev_angstrom": 0.036, "structure_from_learned_potential": {"lattice_angstrom": [[12.351, 0.0, 0.0], [0.0, 12.351, 0.0], [0.0, 0.0, 12.351]], "sites_fractional": [["O", 0.6761, 0.7098, 0.2305], ["Si", 0.0061, 0.6989, 0.797], ["O", 0.9856, 0.3041, 0.409], ["O", 0.6934, 0.1442, 0.1168], ["Si", 0.8642, 0.5532, 0.6784], ["O", 0.5535, 0.7859, 0.6073], ["Si", 0.5601, 0.3558, 0.3811], ["O", 0.3443, 0.658, 0.0439], ["O", 0.4128, 0.7283, 0.4528], ["Si", 0.1609, 0.4452, 0.5784], ["O", 0.2279, 0.7352, 0.3422], ["O", 0.7192, 0.2664, 0.7642], ["O", 0.8889, 0.9766, 0.1479], ["Sn", 0.7449, 0.9797, 0.8105], ["O", 0.6352, 0.3548, 0.4908], ["O", 0.5659, 0.2961, 0.9191], ["O", 0.7559, 0.5843, 0.7402], ["Sn", 0.6723, 0.5144, 0.4765], ["Si", 0.5013, 0.8172, 0.4917], ["O", 0.4573, 0.4772, 0.986], ["O", 0.4197, 0.062, 0.729], ["Si", 0.4873, 0.0014, 0.8244], ["Si", 0.6258, 0.5637, 0.7292], ["O", 0.9017, 0.5519, 0.0397], ["Sn", 0.1963, 0.2548, 0.2129], ["O", 0.5448, 0.7128, 0.0677], ["O", 0.1673, 0.8348, 0.1635], ["O", 0.0531, 0.4972, 0.5251], ["Si", 0.1936, 0.8354, 0.7718], ["Si", 0.918, 0.012, 0.0223], ["O", 0.8313, 0.9603, 0.9388], ["O", 0.2129, 0.9458, 0.3505], ["O", 0.1009, 0.3362, 0.6373], ["O", 0.3484, 0.3087, 0.9219], ["O", 0.0351, 0.8331, 0.3281], ["Sn", 0.911, 0.8443, 0.233], ["O", 0.7969, 0.8388, 0.339], ["Sn", 0.5533, 0.1848, 0.1713], ["O", 0.8298, 0.5007, 0.5572], ["Si", 0.6968, 0.7544, 0.3522], ["O", 0.0424, 0.2193, 0.2274], ["Si", 0.1617, 0.838, 0.295], ["Si", 0.3986, 0.9932, 0.0654], ["O", 0.9421, 0.6574, 0.6893], ["O", 0.5864, 0.2482, 0.3103], ["O", 0.2511, 0.4653, 0.029], ["O", 0.0627, 0.8136, 0.7695], ["Sn", 0.1753, 0.9177, 0.0308], ["Si", 0.6583, 0.6646, 0.1097], ["O", 0.2487, 0.4054, 0.4924], ["O", 0.2223, 0.9307, 0.6892], ["O", 0.7631, 0.3819, 0.9301], ["O", 0.5944, 0.8229, 0.3994], ["Si", 0.2029, 0.0699, 0.3925], ["O", 0.4286, 0.3583, 0.3974], ["O", 0.1019, 0.6105, 0.8233], ["O", 0.93, 0.2227, 0.8062], ["O", 0.3134, 0.565, 0.8536], ["O", 0.5896, 0.5557, 0.6055], ["O", 0.146, 0.3647, 0.8769], ["O", 0.3946, 0.862, 0.0844], ["O", 0.4617, 0.2942, 0.1024], ["O", 0.9271, 0.7106, 0.9], ["Si", 0.2229, 0.6035, 0.769], ["O", 0.7535, 0.7094, 0.0292], ["O", 0.2637, 0.1459, 0.3036], ["Si", 0.318, 0.4256, 0.3819], ["Si", 0.2328, 0.3476, 0.9723], ["Si", 0.8286, 0.2079, 0.7193], ["O", 0.9275, 0.4481, 0.7276], ["O", 0.2493, 0.3868, 0.2773], ["O", 0.7277, 0.6566, 0.432], ["O", 0.5694, 0.6698, 0.7837], ["O", 0.441, 0.9328, 0.5071], ["O", 0.2186, 0.5192, 0.669], ["Si", 0.9923, 0.1903, 0.3469], ["Sn", 0.9442, 0.3778, 0.539], ["Si", 0.6651, 0.3493, 0.8501], ["Sn", 0.7878, 0.4469, 0.0707], ["O", 0.8295, 0.3431, 0.1784], ["O", 0.1898, 0.2606, 0.0578], ["O", 0.473, 0.0505, 0.1549], ["O", 0.6074, 0.0509, 0.8337], ["O", 0.5974, 0.476, 0.3356], ["O", 0.8121, 0.0785, 0.7084], ["O", 0.8745, 0.1407, 0.3162], ["O", 0.2733, 0.0327, 0.076], ["O", 0.2526, 0.7247, 0.7287], ["O", 0.3383, 0.5535, 0.3653], ["Si", 0.5791, 0.792, 0.7352], ["Si", 0.882, 0.6804, 0.0198], ["Si", 0.4244, 0.7373, 0.1113], ["Sn", 0.3399, 0.9976, 0.609], ["O", 0.606, 0.4523, 0.794], ["O", 0.6617, 0.5338, 0.1066], ["O", 0.9113, 0.143, 0.0322], ["O", 0.4339, 0.0175, 0.9422], ["O", 0.701, 0.8394, 0.7542], ["O", 0.2594, 0.0868, 0.5091], ["Si", 0.3477, 0.6818, 0.349], ["Si", 0.4613, 0.3445, 0.981], ["O", 0.4919, 0.8718, 0.794], ["O", 0.23, 0.8568, 0.8963], ["Si", 0.3441, 0.5451, 0.9794], ["O", 0.0363, 0.9713, 0.9863], ["Sn", 0.838, 0.1842, 0.1671], ["Sn", 0.0298, 0.3386, 0.7823], ["O", 0.0752, 0.1052, 0.404], ["O", 0.9452, 0.748, 0.1122], ["O", 0.4129, 0.7126, 0.2389], ["O", 0.8667, 0.2572, 0.6047]]}, "structure_after_r2scan": {"lattice_angstrom": [[12.464, 0.248, -0.038], [0.248, 12.255, -0.106], [-0.038, -0.106, 12.126]], "sites_fractional": [["O", 0.6722, 0.7248, 0.2289], ["Si", 0.0086, 0.6975, 0.8046], ["O", 0.9573, 0.3198, 0.3895], ["O", 0.6846, 0.1175, 0.1214], ["Si", 0.8645, 0.5511, 0.6855], ["O", 0.5495, 0.7897, 0.6132], ["Si", 0.5683, 0.3645, 0.3778], ["O", 0.3471, 0.6554, 0.0403], ["O", 0.4199, 0.7308, 0.4524], ["Si", 0.1625, 0.4345, 0.5724], ["O", 0.2342, 0.7473, 0.3423], ["O", 0.7202, 0.2654, 0.7516], ["O", 0.8952, 0.968, 0.1392], ["Sn", 0.7449, 0.9805, 0.8031], ["O", 0.6491, 0.363, 0.4855], ["O", 0.5649, 0.2867, 0.9079], ["O", 0.757, 0.5709, 0.7536], ["Sn", 0.6782, 0.524, 0.4729], ["Si", 0.5002, 0.8231, 0.4953], ["O", 0.4569, 0.4669, 0.9874], ["O", 0.4082, 0.0635, 0.747], ["Si", 0.4888, 0.0048, 0.8361], ["Si", 0.6277, 0.5628, 0.7326], ["O", 0.8972, 0.5409, 0.0341], ["Sn", 0.2015, 0.2569, 0.2122], ["O", 0.5441, 0.7212, 0.062], ["O", 0.1514, 0.8506, 0.1687], ["O", 0.0552, 0.491, 0.5198], ["Si", 0.1911, 0.8303, 0.771], ["Si", 0.9205, 0.0081, 0.0132], ["O", 0.8391, 0.9526, 0.9264], ["O", 0.205, 0.9582, 0.3609], ["O", 0.1051, 0.3244, 0.6277], ["O", 0.3487, 0.3035, 0.9127], ["O", 0.0349, 0.84, 0.3416], ["Sn", 0.9147, 0.8458, 0.2399], ["O", 0.7958, 0.8488, 0.3412], ["Sn", 0.5487, 0.1738, 0.1769], ["O", 0.832, 0.5062, 0.5584], ["Si", 0.698, 0.7661, 0.3531], ["O", 0.0496, 0.2271, 0.2218], ["Si", 0.1585, 0.8496, 0.3032], ["Si", 0.395, 0.9936, 0.0782], ["O", 0.9357, 0.6568, 0.7006], ["O", 0.5972, 0.2556, 0.3034], ["O", 0.2507, 0.4655, 0.0224], ["O", 0.0618, 0.8111, 0.7728], ["Sn", 0.1777, 0.9212, 0.0308], ["Si", 0.6583, 0.6735, 0.1075], ["O", 0.2503, 0.395, 0.4833], ["O", 0.2177, 0.9273, 0.6899], ["O", 0.7549, 0.3762, 0.926], ["O", 0.5953, 0.8341, 0.4062], ["Si", 0.1992, 0.0841, 0.4045], ["O", 0.4386, 0.3643, 0.3976], ["O", 0.1067, 0.6069, 0.8239], ["O", 0.9305, 0.2156, 0.8018], ["O", 0.3189, 0.5586, 0.8469], ["O", 0.5975, 0.5659, 0.6047], ["O", 0.1446, 0.3602, 0.8714], ["O", 0.3829, 0.8615, 0.0905], ["O", 0.4603, 0.2794, 0.0955], ["O", 0.9384, 0.7113, 0.9151], ["Si", 0.2242, 0.5967, 0.7643], ["O", 0.7553, 0.711, 0.0281], ["O", 0.2646, 0.1538, 0.316], ["Si", 0.3239, 0.4268, 0.3788], ["Si", 0.2343, 0.3454, 0.9666], ["Si", 0.8311, 0.2037, 0.7102], ["O", 0.9364, 0.4434, 0.7228], ["O", 0.2647, 0.3894, 0.2658], ["O", 0.7334, 0.6638, 0.4285], ["O", 0.5736, 0.6714, 0.7913], ["O", 0.4332, 0.9382, 0.5129], ["O", 0.2194, 0.5077, 0.6653], ["Si", 0.9904, 0.2014, 0.3375], ["Sn", 0.9443, 0.3796, 0.5355], ["Si", 0.6602, 0.3445, 0.842], ["Sn", 0.7811, 0.4454, 0.0669], ["O", 0.808, 0.3345, 0.174], ["O", 0.1965, 0.2597, 0.0543], ["O", 0.4616, 0.0456, 0.179], ["O", 0.6069, 0.054, 0.8318], ["O", 0.596, 0.4869, 0.334], ["O", 0.812, 0.074, 0.6985], ["O", 0.8846, 0.135, 0.3048], ["O", 0.2703, 0.0386, 0.0773], ["O", 0.2489, 0.7177, 0.7218], ["O", 0.334, 0.5574, 0.3721], ["Si", 0.5808, 0.7931, 0.7419], ["Si", 0.8827, 0.6732, 0.0278], ["Si", 0.424, 0.7352, 0.1093], ["Sn", 0.3336, 0.0014, 0.6207], ["O", 0.5981, 0.4496, 0.7881], ["O", 0.6608, 0.5418, 0.1079], ["O", 0.8994, 0.1394, 0.0251], ["O", 0.4472, 0.0224, 0.9614], ["O", 0.7019, 0.8374, 0.7536], ["O", 0.2522, 0.0985, 0.5257], ["Si", 0.3507, 0.6844, 0.3502], ["Si", 0.4608, 0.3335, 0.9745], ["O", 0.4953, 0.874, 0.807], ["O", 0.2326, 0.8501, 0.8972], ["Si", 0.3455, 0.5399, 0.9759], ["O", 0.0421, 0.9785, 0.9764], ["Sn", 0.8231, 0.175, 0.1619], ["Sn", 0.0336, 0.323, 0.7743], ["O", 0.0744, 0.1302, 0.4133], ["O", 0.939, 0.7253, 0.1356], ["O", 0.4163, 0.7053, 0.2376], ["O", 0.875, 0.254, 0.5979]]}, "run_times": ["r²SCAN and HSE06 on the channel's crystal in our DFT code (4 atoms): 11 s on 16 vCPUs (Intel Xeon).", "melt, quench and vibrations of the glass with PET-MAD, 6 runs (111 atoms): 986 to 2,793 s each on 4 vCPUs (AMD EPYC, Intel Xeon).", "r²SCAN relaxation of the glass in our DFT code, 6 runs (111 atoms): 178 to 680 s each on 16 vCPUs (AMD EPYC, Intel Xeon).", "levels of the glass in our DFT code, once with HSE06 and twice with dielectric-dependent PBE0, 6 runs (111 atoms): 250 to 629 s each on 16 vCPUs (AMD EPYC, Intel Xeon).", "melt and quench of the insulator on the channel with PET-MAD, 10 runs (297 atoms): 581 to 1,803 s each on 16 vCPUs (AMD EPYC, Intel Xeon).", "r²SCAN relaxation of the stack in our DFT code, 10 runs (387 atoms): 450 to 1,264 s each on 16 vCPUs (AMD EPYC, Intel Xeon)."]}